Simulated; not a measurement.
{"formula": "Na2PaTi2S6", "space_group": "C2/m", "property": "magnetic ground state among collinear orders", "method": {"name": "r²SCAN", "program": "dft", "known_error": "On compounds of Ce, Yb and the actinides in our tests, it told rightly whether a magnet has a net moment or is an antiferromagnet in 29 of 41, and gave moments to 30 of 43 that have no magnetic order. Its competing phases and elements may have used any of our builds. Put on one zero, their energies agreed within 0.13 meV per atom in nine of ten, but about one magnetic run in fifty ended in another state."}, "notes": ["The moments are spins alone, and a site's is that within a sphere whose radius is about 0.4 of its atom's shortest bond.", "The values with spin–orbit coupling rest on a further run, with no atom moved and the spins started along c. All the others leave it out.", "Few compounds of Pa have been made, so a missing competing phase is likelier than usual.", "A partly filled 5f shell has several states in r²SCAN, and a calculation can end in one that is up to 0.1 eV per atom above the lowest, with another gap and another ranking of the magnetic orders.", "The moments on protactinium are the spins alone, without the orbital moment, which opposes the spin and is usually as large or larger. The real moments on protactinium, and their order, may be quite different, or they may vanish.", "r²SCAN puts the filled 5f levels of protactinium too high and the empty ones too low, which can close a gap.", "Without a U, r²SCAN can turn an insulating sulfide or selenide with moments into a metal, as r²SCAN did GaV₄S₈ in our tests, though most such metals had no gap in HSE06 either.", "r²SCAN can give a metal moments that are too large, or that the real one lacks, and can choose the wrong order."], "caution": "Some of these results are doubtful; see the notes after them.", "values": {"magnetic_order": "antiferromagnetic", "kind_of_order_is_decided_in_this_method": false, "net_moment_μB_per_formula_unit": 0.0, "site_moments_μB": {"Pa": [0.45, -0.45], "Ti": [0.92, -0.92]}, "with_spin_orbit": {"sizes_of_spin_moments_μB": {"Pa": 0.41, "Ti": 0.92}}, "without_it_on_the_same_k_points": {"sizes_of_spin_moments_μB": {"Pa": 0.45, "Ti": 0.92}}, "list_of_orders": [{"order": "the ground state's order (spins opposed in none of the Ti–Ti pairs at 3.67 Å, none at 3.72 Å, all of the Pa–Pa pairs at 7.07 Å and all of the Ti–Ti pairs at 7.07 Å)", "energy_meV_per_magnetic_atom": -0.9}, {"order": "parallel spins", "energy_meV_per_magnetic_atom": 0}, {"order": "spins opposed in half of the Ti–Ti pairs at 3.67 Å, none at 3.72 Å, all of the Pa–Pa pairs at 7.07 Å and 3/4 of the Ti–Ti pairs at 7.07 Å (0.2 μB on Pa)", "energy_meV_per_magnetic_atom": 23}, {"order": "spins opposed in all of the Ti–Ti pairs at 3.67 Å, none at 3.72 Å and half at 7.07 Å (0.1 μB on Pa)", "energy_meV_per_magnetic_atom": 29}]}, "structure": {"cell": {"a": 6.349, "b": 11.126, "c": 7.071, "beta": 107.45}, "sites": [["Na", "4g", 0, 0.1645, 0], ["Pa", "2c", 0, 0, 0.5], ["Ti", "4h", 0, 0.3328, 0.5], ["S", "4i", 0.2788, 0, 0.2853], ["S", "8j", 0.2439, 0.175, 0.7142]], "relaxed_in": "r²SCAN", "starting_structure": "a calculated one from the Alexandria database"}, "ground_state": {"method": "r²SCAN", "program": "dft", "energy_above_hull_meV_per_atom": 22}, "notes_on_the_results": {"notes": ["By their coarse meshes of k-points, the list's energies can be several meV off.", "The magnetic order is undecided, since the lowest states are too close to rank with confidence. One of them has a net moment of 3.0 μB per formula unit, and the values are for another. Spins are parallel out to 6.41 Å, and opposed in all of the Pa–Pa pairs at 7.07 Å and in all of the Ti–Ti pairs at 7.07 Å. The spins form alternating (001) layers, 6.7 Å apart.", "This is the lowest state found from 18 collinear starts. The list's distances and energies, per Pa or Ti atom, are from rougher runs with fewer k-points, on the structure relaxed from parallel spins. With the full k-points, and relaxed only where that promised a gain, this state lies 1.0 meV per Pa or Ti atom below parallel spins. Relaxing this order promised next to no gain, so its structure is the one to which the parallel start relaxed. The list leaves out further states, from +25 up."]}}